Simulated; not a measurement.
{"formula": "Rb6AuH2Cl3", "space_group": "C2/m", "property": "relaxed structure and formation energy", "method": {"name": "r²SCAN+rVV10", "program": "our DFT code"}, "notes": ["A learned potential took the relaxation's first steps, and DFT finished it. No distortion of lower symmetry was looked for, except any that an order of spins or orbitals brings, so the crystal may be unstable against one.", "The values with spin–orbit coupling rest on a further run, with no atom moved. All the others leave it out. In our tests on six compounds, our DFT code and VASP differed by 0.01 eV per atom on average in the coupling's effect on the formation energy.", "The hull is built from a list of measured and predicted phases of these elements, in the same method. Most of those were relaxed by a learned potential and then loosely by DFT, which in a few left the potential's cell as it was.", "In our tests the cohesive energies of 22 transition metals missed by 0.4 eV per atom on average, and a compound carries its elements' errors in proportion.", "A label such as Rb1 counts that element's sites, in the structure's order.", "The formation energy is relative to bcc Rb, fcc Au, H₂ molecules and Cl₂ molecules.", "Our list of phases has no other structure of this formula, so none was compared.", "In our tests on compounds of Rh, Ir, Pd, Pt or Au with oxygen or a halogen, the gap in r²SCAN+rVV10 was typically 30 to 50% narrower than HSE06's, which may itself be too wide."], "values": {"formation_energy_eV_per_atom": -1.233, "energy_above_hull_meV_per_atom": 44, "cohesive_energy_eV_per_atom": 2.68, "band_gap_eV": 3.18, "gap_is_direct": false, "least_direct_gap_eV": 3.22, "density_g_per_cm3": 3.36, "volume_Å3_per_atom": 33.67, "magnetic_order": "none", "formation_energy_with_spin_orbit_eV_per_atom": -1.221, "band_gap_with_spin_orbit_eV": 3.08, "least_direct_gap_with_spin_orbit_eV": 3.1, "dimensions_of_bonding": 3, "is_polar": false, "nearest_neighbours_Å": {"Rb–H": 3.06, "Rb–Cl": 3.17, "Rb–Au": 3.31}, "neighbours": {"Rb1": "2 H at 3.18 Å, 3 Cl (1 at 3.20 and 2 at 3.33 Å) and 1 Au at 3.32 Å", "Rb2": "3 H (1 at 3.06 and 2 at 3.13 Å) and 3 Cl at 3.31 Å [RbH₃Cl₃ octahedron, uneven bonds, angles 86 to 93°]", "Rb3": "1 H at 3.15 Å, 3 Cl (2 at 3.17 and 1 at 3.30 Å) and 2 Au at 3.31 Å [RbHCl₃, with angles of 88, 92, 93 and 177°]", "Au": "6 Rb (4 at 3.31 and 2 at 3.32 Å) [octahedron, angles 86 to 94°]", "H": "6 Rb at 3.06 to 3.18 Å", "Cl1": "6 Rb (4 at 3.17 and 2 at 3.31 Å)", "Cl2": "6 Rb at 3.20 to 3.33 Å"}, "lowest_mixture_of_other_formulas": [{"formula": "RbCl", "space_group": "Pm-3m", "share_of_atoms": 0.5, "formation_energy_eV_per_atom": -2.282, "structure_is_from": "the Materials Project"}, {"formula": "RbH", "space_group": "Fm-3m", "share_of_atoms": 0.333, "formation_energy_eV_per_atom": -0.279, "structure_is_from": "the Materials Project"}, {"formula": "RbAu", "space_group": "Cmcm", "share_of_atoms": 0.167, "formation_energy_eV_per_atom": -0.26, "structure_is_from": "Alexandria"}], "energy_above_that_mixture_meV_per_atom": 44}, "structure": {"cell": {"a": 19.87, "b": 4.55, "c": 9.191, "beta": 103.46}, "sites": [["Rb", "4i", 0.1716, 0, 0.0988], ["Rb", "4i", 0.1712, 0, 0.5736], ["Rb", "4i", 0.4924, 0, 0.7355], ["Au", "2a", 0, 0, 0], ["H", "4i", 0.3294, 0, 0.6599], ["Cl", "2c", 0, 0, 0.5], ["Cl", "4i", 0.3372, 0, 0.1694]], "relaxed_in": "r²SCAN+rVV10", "before_relaxation": {"source": "a calculated one from the Alexandria database", "space_group": "C2/m", "cell": {"a": 20.339, "b": 4.657, "c": 9.402, "beta": 103.38}, "sites": [["Rb", "4i", 0.1719, 0, 0.0978], ["Rb", "4i", 0.1719, 0, 0.5734], ["Rb", "4i", 0.4939, 0, 0.7341], ["Au", "2a", 0, 0, 0], ["H", "4i", 0.3287, 0, 0.6584], ["Cl", "2c", 0, 0, 0.5], ["Cl", "4i", 0.3353, 0, 0.1706]]}}, "notes_on_the_results": {"notes": ["The RbCl in the mixture lies 5 meV per atom below its usual form, which is in space group Fm-3m (COD 9009736).", "The RbAu in the mixture lies 20 meV per atom below a measured form, which is in space group Pm-3m (COD 1517938).", "No moments survive from a start with parallel spins.", "The band gap is indirect, from a point near k = (1, 0.37, 0) to the zone-boundary point k = (1, 0, −0.5). The least direct gap lies at the zone-boundary point k = (0.5, 0.5, −0.5). Here k is in the reciprocal axes of the conventional cell."], "on_the_method": {"known_error": "On compounds with a large volume per atom in our tests, it missed measured formation enthalpies by 0.06 eV per atom and volumes by 1.7% on average. Its competing phases and elements may have used any of our builds. Put on one zero, their energies agreed within 0.13 meV per atom in nine of ten, but about one magnetic run in fifty ended in another state."}}, "run_times": {"relaxation_and_ground_state": ["The learned potential PET-MAD, first guess at the structure, which DFT may not use (12 atoms): 8 s on 4 vCPUs (AMD EPYC).", "Our DFT code, r²SCAN+rVV10 single point, 2 runs (12 atoms, 25 k-points): 16 s and 24 s (spin-polarised) on 4 vCPUs (Intel Xeon).", "Our DFT code, r²SCAN+rVV10 relaxation, 2 runs (12 atoms): 7 s (96 k-points, 2 steps) and 9 s (25 k-points, 5 steps) on 16 vCPUs (Intel Xeon).", "Our DFT code, r²SCAN+rVV10 single point with band energies, 2 runs (12 atoms, 24 k-points): 11 s (bands at 47 k-points) and 17 s (bands at 75 k-points) on 16 vCPUs (Intel Xeon).", "Our DFT code, r²SCAN+rVV10 single point with band energies (12 atoms, 24 k-points, bands at 15 k-points): 17 s on 4 vCPUs (Intel Xeon).", "Our DFT code, r²SCAN+rVV10+SOC single point with band energies (12 atoms, 25 k-points, bands at 12 k-points): 11 s on 16 vCPUs (Intel Xeon).", "Together these used 19 vCPU-minutes."]}}